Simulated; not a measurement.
{"fragment": "Ir(EtCp)(chd)", "formula": "IrC13H17", "covered_by": "NH*, 6 in the cell, or 3.7 a nm²", "abbreviations": {"EtCp": "ethylcyclopentadienyl, C7H9", "chd": "1,3-cyclohexadiene, C6H8"}, "face": "Ir(111)", "about": "Part of a network of reactions for the thermal atomic layer deposition of Ir on itself. The slab was cut from the crystal at rev-vdW-DF2's lattice (a = 3.859 Å), and is 11.1 Å thick, with its lowest 67% of atoms held. In rev-vdW-DF2's tests of this slab with Cl, CO and an adatom, a finer k-mesh than the energies' moved an energy of adsorption by up to 0.02 eV (1.0%), a wider cell (where the site was the same) by 0.05 eV (2.3%), and more held layers by 0.06 eV (2.9%), where the percentages are of those energies' mean size.", "method": "Plane-wave PAW DFT in our DFT code. rev-vdW-DF2 made the structures and vibrations, from starts that learned potentials proposed, and r²SCAN+rVV10, optB88-vdW and RPBE are single points on those structures. optB88-vdW is close kin to rev-vdW-DF2, so their agreement shows little. RPBE has no dispersion, so it binds large fragments too weakly, to the slab and to each other. A star marks what is adsorbed. Energies are electronic, with no zero-point energy unless they say so. PET-MAD ran with D3 dispersion. The slab is Ir150, with its lowest 100 atoms held, in a cell of 1.61 nm² by 32.5 Å, with a dipole correction. Its k-mesh is 2×2 shifted for structures and 3×3 shifted for energies, which are extrapolated from a Gaussian smearing of 0.2 eV. Each energy had a search for lower electronic states. rev-vdW-DF2's also tested for a magnet, and the other methods have spin only where it found one. In a bond or a structure the slab's atoms are marked (s) and the layer's (l), and z is from the slab's highest atom under the layer alone. Atoms count as bonded within 1.22 times the sum of their covalent radii plus 0.1 Å, and hollows of different stacking aren't told apart. Wavenumbers are with the slab held still, so by the reduced mass the stretch of a bond to one of its atoms is too low, by up to about half where that atom is much the lighter. The layer is held still too, so the stretch of a heavy atom's bond to one of its light atoms can be several times too low. The layer's copies are spectators, and whatever the equation names is added to them. Every structure has that same count, which stay whole on the slab but are arranged anew, and its energy is taken against the layer alone, as its own search arranged it, which needn't be the lowest way. What is added can squeeze the spectators into the rest of a small cell, which can cost more than on a wide face at this coverage. Only a metal atom that is added, bare or in a complex, may bond to spectators, and not if one of its ligands is their like. Any other bond to one counts as another species, and so as another step. Whether such a layer would form, or last at a process's temperature, isn't tested here.", "the_layer_alone_in_rev-vdW-DF2": {"copies_by_their_bonds": {"N to 3 Ir": 6}}, "known_errors": ["Against 9 binding energies of H, O and small molecules on Ru, Rh and Ir, derived from measurements, the mean absolute error was 0.33 eV (29% of the mean size) in rev-vdW-DF2, 0.49 (43%) in r²SCAN+rVV10, 0.33 (29%) in optB88-vdW and 0.29 (25%) in RPBE. In rev-vdW-DF2, all of them were too strong. RPBE's error is mostly that of NH₃ and two alkanes, which it binds too weakly or not at all. In rev-vdW-DF2, 7 differences between them of over 0.2 eV (0.61 on average) were 25% off, and 100% had the right sign. So rev-vdW-DF2 missed our pass mark (0.2 eV and 25%, with differences under 50% off and 85% right in sign). Trends between faces are barely tested. No measured case had a halogen, a precursor or a large ligand, or was on Mo or a compound.", "In all 26 whole reactions that were checked against tabulated enthalpies (of metal halides, carbonyls and RuO₄), all four methods put the way from the gaseous precursor to the film too far uphill, by a mean 1.6 to 1.9 eV a molecule (47% to 57% of the mean size). Their spread doesn't show this error, and how it's shared among the steps is unknown.", "That check is of clean faces. Among spectators only two values were checked, water's binding among O on Ru and CO's barrier to burning among O on Rh (with 0.44 of a layer, against the measured 0.5), and the mean absolute error was 0.18 eV (20% of the mean size) in rev-vdW-DF2, 0.33 (37%) in r²SCAN+rVV10, 0.18 (21%) in optB88-vdW and 0.27 (30%) in RPBE. These are too few for a pass.", "A lower arrangement may exist. A fragment that is no step's reactant has seldom had such a start.", "Of 161 random states and tops on covered faces, a search twice as long from another seed found one lower by over 0.1 eV for 29 (18%), by 1.12 eV at most, and only a higher one for 25. It found one for 1 of the 2 that had none.", "In 14 random cases with no spin in the narrower cells, VASP's r²SCAN+rVV10 gave the saddles' heights over their two ends within 0.008 eV of this program's on average (1.0% of their mean size), and 0.04 eV at worst."], "search": "The learned potential PET-MAD relaxed 56 starts, and then 32 changes to the lowest. The starts brought the free molecule down onto the layer or into a hole in it, or took its poses from the clean face, so a lower form may lie behind a barrier. Another learned potential relaxed the lowest again. DFT relaxed 4 of the proposed structures.", "reaction": "Ir(EtCp)(chd)(g) → Ir(EtCp)(chd)*", "its_energy_eV": {"covered": {"rev-vdW-DF2": -0.94, "r²SCAN+rVV10": -1.16, "optB88-vdW": -1.14, "RPBE": 0.25, "range": "1.41 eV, 162% of their mean size (0.22 eV without RPBE)", "signs": "differ, but only by RPBE's"}, "clean": {"rev-vdW-DF2": -1.29, "r²SCAN+rVV10": -1.71, "optB88-vdW": -1.39, "RPBE": 0.55}}, "rise_from_the_clean_face_eV": {"rev-vdW-DF2": 0.35, "r²SCAN+rVV10": 0.55, "optB88-vdW": 0.25, "RPBE": -0.3, "range": "0.85 eV, 234% of their mean size (0.30 eV without RPBE)", "signs": "differ, but only by RPBE's"}, "in_rev-vdW-DF2": {"bonded": "it lies clear of the slab", "bonded_on_the_clean_face": "C to 1 Ir", "bonds_to_the_slab_Å": "none, and the nearest contact is 2.98 Å", "own_bonds_Å": {"C2–C6": 1.53, "Ir1–C9": 2.3, "C6–C9": 1.5, "Ir1–C10": 2.3, "C9–C10": 1.43, "Ir1–C12": 2.23, "C10–C12": 1.44, "Ir1–C14": 2.19, "C12–C14": 1.44, "Ir1–C16": 2.2, "C9–C16": 1.44, "C14–C16": 1.45, "Ir1–C18": 2.13, "Ir1–C20": 2.15, "C18–C20": 1.43, "Ir1–C22": 2.16, "C20–C22": 1.45, "C22–C24": 1.52, "C24–C27": 1.54, "Ir1–C30": 2.14, "C18–C30": 1.45, "C27–C30": 1.52}, "bader_charge_e": 0.0, "bader_charges_e": {"Ir1": 0.48, "C2": 0.02, "C6": 0.08, "C9": -0.07, "C10": -0.13, "C12": -0.12, "C14": -0.11, "C16": -0.12, "C18": -0.11, "C20": -0.12, "C22": -0.09, "C24": 0.06, "C27": 0.06, "C30": -0.08}, "work_function_eV": {"the_layer_alone": 4.24, "with_it": 4.11}, "wavenumbers_cm-1": "19 21 26 42 57 62 65 77 94 118 137 159 234 242 269 322 337 368 392 410 434 448 515 566 580 599 629 633 766 790 796 816 822 843 844 857 860 871 891 897 904 935 963 996 1000 1001 1012 1028 1036 1043 1047 1056 1094 1125 1165 1186 1213 1222 1237 1246 1297 1299 1309 1340 1347 1360 1376 1381 1398 1400 1425 1430 1437 1448 1450 1461 2895 2899 2911 2929 2937 2955 2966 2993 2998 3006 3023 3044 3071 3087 3107 3126 3152", "to_the_nearest_spectators_Å": ["H23–H(l) 2.52", "Ir1–H(l) 2.52", "H5–H(l) 2.67"], "structure_Å": "Ir1 0.00 0.00 4.70; C2 -3.61 -1.06 3.98; H3 -3.30 0.00 4.00; H4 -4.69 -1.11 4.15; H5 -3.41 -1.44 2.96; C6 -2.84 -1.86 5.04; H7 -3.19 -2.91 5.03; H8 -3.08 -1.47 6.05; C9 -1.35 -1.85 4.85; C10 -0.66 -1.92 3.60; H11 -1.12 -1.96 2.62; C12 0.75 -1.92 3.86; H13 1.53 -1.96 3.09; C14 0.96 -1.89 5.28; H15 1.91 -1.94 5.80; C16 -0.35 -1.82 5.88; H17 -0.56 -1.77 6.95; C18 -0.88 1.87 5.20; H19 -1.94 1.97 5.41; C20 -0.35 1.94 3.86; H21 -0.99 2.12 2.99; C22 1.06 1.65 3.79; H23 1.45 1.50 2.77; C24 2.03 2.32 4.74; H25 3.00 1.80 4.69; H26 2.21 3.36 4.42; C27 1.47 2.26 6.18; H28 2.16 1.74 6.85; H29 1.34 3.28 6.59; C30 0.13 1.54 6.18; H31 -0.24 1.26 7.17; H(l) 3.84 0.92 2.24; H(l) -0.28 0.11 2.20; H(l) -4.37 -3.83 2.25"}, "notes": ["Ir(EtCp)(chd)* is bound differently on the clean face (C to 1 Ir), so the two faces' values are of unlike states."], "run_times": ["a search for a fragment's layers with the learned potential PET-MAD (200 atoms): 5,851 s on 16 vCPUs (AMD EPYC).", "anneals by molecular dynamics, and relaxations with a learned potential, and not DFT (162 atoms): 202 s on one shared H100.", "relaxations with a learned potential, and not DFT, 2 runs (162 to 193 atoms): 1 to 2 s each on one shared H100.", "rev-vdW-DF2 relaxation of a slab in our DFT code, 8 runs (162 to 193 atoms): 219 to 2,346 s each on 16 vCPUs (AMD EPYC, Intel Xeon).", "a run of our DFT code that needed more memory, 3 runs (162 to 193 atoms): 301 to 349 s each on 16 vCPUs (AMD EPYC, Intel Xeon).", "rev-vdW-DF2 single point on a slab in our DFT code, with a search for lower electronic states, 3 runs (162 to 193 atoms): 862 to 1,037 s each on 32 vCPUs (AMD EPYC).", "a search for a fragment's poses with the learned potential PET-MAD (181 atoms): 1,815 s on 16 vCPUs (AMD EPYC).", "a search for a fragment's poses among spectators with the learned potential PET-MAD (193 atoms): 760 s on 16 vCPUs (AMD EPYC).", "r²SCAN+rVV10 single point on a slab in our DFT code, with a search for lower electronic states, 2 runs (162 to 193 atoms): 1,064 to 2,413 s each on 16 vCPUs (AMD EPYC, Intel Xeon).", "optB88-vdW single point on a slab in our DFT code, with a search for lower electronic states, 2 runs (162 to 193 atoms): 290 to 295 s each on 16 vCPUs (AMD EPYC).", "RPBE single point on a slab in our DFT code, with a search for lower electronic states, 2 runs (162 to 193 atoms): 221 to 247 s each on 16 vCPUs (AMD EPYC, Intel Xeon).", "rev-vdW-DF2 single point on a slab in our DFT code, with a search for lower electronic states (162 atoms): 137 s on 16 vCPUs (AMD EPYC).", "rev-vdW-DF2 force constants of an adsorbate by finite differences in our DFT code, 6 runs (193 atoms): 2,074 to 6,106 s each on 16 vCPUs (AMD EPYC, Intel Xeon)."]}